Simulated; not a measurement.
{"title": "The residual resistivity of Ru (hcp) with C between the sites, 6.2 for each 100 of all its sites", "composition, at.%": {"Ru": 94.1, "C": 5.9}, "the perfect crystal": "Ru (hcp), P6_3/mmc (194)", "series": ["The residual resistivity of Ru (hcp) with C between the sites", "The residual resistivity of Ru (hcp) with defects, about 6 for each 100 of all the crystal's sites", "The residual resistivity of conductors with C between the sites, about 6 for each 100 of all the crystal's sites"], "method": "The Kubo–Greenwood formula, summed by our own script on the levels and velocities of plane-wave PAW DFT in VASP 6.6.1, in r²SCAN, PBEsol and LDA, all on structures that PBEsol relaxed at 520 eV on 2×2×2 k-points. Each method has one self-consistent run on each cell, on 8 other inequivalent k-points, at 400 eV, with a Gaussian smearing of 0.1 eV and the PBE PAW datasets C and Ru. The runs have no spin, and no moments were tried. A periodic cell conducts perfectly by itself, so each one's conductivity, as a mean over directions, was summed with an added scattering rate η of 0.1 to 0.5 eV (a Lorentzian's half width), and fitted to 1/(ρ + aη) + cη. The result is the cells' mean ρ, and the extrapolation is our own. The atoms are at rest, so it leaves out phonons, as well as grain boundaries, surfaces, spin–orbit coupling and localisation beyond the cell.", "structures found by": "Three supercells of different shapes each had 192 Ru sites. In each, 12 C atoms were put at random, but at least 2.45 Å apart, on images of one place. That place is the lowest that the learned potential PET-MAD found for a lone one, by relaxing it from 4 holes and points between neighbours. Each cell was shaken and relaxed on PET-MAD, and PBEsol then relaxed its atoms and its cell. The disorder is frozen in, and wasn't annealed. We didn't calculate whether the crystal would hold so much, or would hold it in this form, so a real film may instead have other defects, clusters or a second phase.", "our tests": "We compared about 680 of our results with about 3 defects for each 100 sites, in PBEsol, with the dilute limit by another method and program, which they needn't match exactly. In hosts with ample carriers, about 530 defects with no spin gave a median of 0.99 times that limit, with four fifths between 0.78 and 1.22 times, and all between 0.3 and 2.5. Another 70 weak scatterers, whose limit is under 5 µΩ·cm, gave 0.8 to 2.3 times, and 34 that were run with spin 0.2 to 1.9. In semimetals and other hosts with few carriers, 46 gave 0.1 to 3.3 times. That leaves out the cases that we call unresolved and ten whose guests lay in another place, and no larger amount was compared. The functionals share these errors, so their spread is no bound on them.", "lab check": "This method narrowly passed its lab check on crystals. r²SCAN (or PBEsol, for three with moments) was off by a factor of 1.32 on average, where our limit for passing is 1.35, against the measured residual resistivities of 21 crystals with 2 to 26% of vacancies or solutes. It gave 0.6 to 1.3 times the measured value, but 3.5 times for one nitride whose perfect crystal is unstable. It put in the right order all ten pairs that differ only in amount, and whose measured values differ by over 20%. None had interstitials or exchanged atoms, and none was of NiAl, TiN, Ru, Mo, Rh or Ir.", "results": {"r²SCAN": {"the residual resistivity, in µΩ·cm": 22.7, "the same from each cell alone, µΩ·cm": [26.1, 20.0, 21.9], "the same from η of 0.2 to 0.6 eV, µΩ·cm": 24.2, "the same for the perfect crystal, which should give zero, µΩ·cm": 0.3, "states at the Fermi level, per eV and atom": 0.75, "the perfect crystal's states there": 0.83}, "PBEsol": {"the residual resistivity, in µΩ·cm": 22.7, "the same from each cell alone, µΩ·cm": [26.2, 20.1, 22.0], "the same from η of 0.2 to 0.6 eV, µΩ·cm": 24.3, "the same for the perfect crystal, which should give zero, µΩ·cm": 0.3, "states at the Fermi level, per eV and atom": 0.77, "the perfect crystal's states there": 0.85}, "LDA": {"the residual resistivity, in µΩ·cm": 22.5, "the same from each cell alone, µΩ·cm": [25.9, 19.9, 21.7], "the same from η of 0.2 to 0.6 eV, µΩ·cm": 24.1, "the same for the perfect crystal, which should give zero, µΩ·cm": 0.3, "states at the Fermi level, per eV and atom": 0.77, "the perfect crystal's states there": 0.86}}, "the methods' range, as % of their mean": 1, "the resistivity over the number of defects for each 100 of all the sites, µΩ·cm": {"r²SCAN": 3.6, "PBEsol": 3.6, "LDA": 3.6}, "each element's rough share of the states at the Fermi level within the atoms' spheres, in r²SCAN, %": {"Ru": 99, "C": 1}, "the relaxed cells, in PBEsol": {"density, g/cm³": 12.3, "the perfect crystal's density, g/cm³": 12.7, "swelling over the perfect crystal with as many sites, % by volume (unsure by 0.5 points or more)": 3.6, "a guest's mean number of host atoms within 1.25 times its distance from the second nearest": {"Ru": 6.0}, "the largest principal strain of any cell against the perfect crystal, at equal volumes, % (unsure by up to 2 points)": 0.2, "rms move of the atoms from their sites, Å": 0.08, "shortest and typical distance from an atom of the first element to the nearest of the second, Å": {"C–C": [2.65, 3.27], "C–Ru": [1.95, 1.98], "Ru–Ru": [2.52, 2.6]}}, "the first cell": {"vectors, Å": [[5.436, -9.4, -8.586], [10.868, 0.003, 8.58], [-5.449, -9.416, 8.594]], "atoms, Å": [["C", 4.04, -7.03, -2.19], ["C", 2.74, -0.03, 2.15], ["C", 2.73, -14.1, 6.5], ["C", 5.43, -4.72, 10.73], ["C", 1.34, -16.44, 2.13], ["C", -0.01, -4.72, 6.44], ["C", 9.55, -7.08, -2.14], ["C", 4.07, -11.75, 10.76], ["C", 5.42, -9.38, 0.03], ["C", 10.86, -4.69, 6.45], ["C", 4.08, -11.77, 4.27], ["C", 8.16, -9.4, 2.22], ["Ru", 1.34, -14.81, 1.01], ["Ru", 2.8, -15.61, 3.22], ["Ru", -0.01, -12.54, 1.05], ["Ru", 1.3, -13.29, 3.2], ["Ru", -0.05, -12.52, 5.34], ["Ru", 1.22, -13.31, 7.58], ["Ru", -1.38, -10.19, 5.36], ["Ru", 0.0, -10.99, 7.47], ["Ru", -2.72, -7.84, 5.36], ["Ru", -1.34, -8.62, 7.44], ["Ru", 2.82, -17.2, 0.97], ["Ru", 4.2, -18.02, 3.24], ["Ru", 4.2, -14.85, 5.32], ["Ru", 5.55, -15.64, 7.58], ["Ru", 2.67, -12.53, 1.08], ["Ru", 4.07, -13.41, 3.12], ["Ru", 2.61, -12.49, 5.39], ["Ru", 4.17, -13.24, 7.58], ["Ru", 1.34, -10.19, 1.05], ["Ru", 2.59, -10.91, 3.19], ["Ru", 1.32, -10.16, 5.38], ["Ru", 2.7, -10.92, 7.54], ["Ru", 1.31, -10.18, 9.65], ["Ru", 2.61, -10.93, 11.85], ["Ru", -0.03, -7.86, 1.11], ["Ru", 1.32, -8.63, 3.23], ["Ru", -0.01, -7.87, 5.33], ["Ru", 1.35, -8.62, 7.5], ["Ru", 0.03, -7.85, 9.65], ["Ru", 1.38, -8.64, 11.77], ["Ru", -1.45, -5.54, 5.31], ["Ru", 0.01, -6.39, 7.52], ["Ru", 4.08, -14.91, 1.01], ["Ru", 5.44, -15.68, 3.15], ["Ru", 2.69, -12.52, -3.22], ["Ru", 3.98, -13.27, -1.04], ["Ru", 6.83, -14.88, 5.36], ["Ru", 8.14, -15.67, 7.51], ["Ru", 5.45, -12.57, 1.08], ["Ru", 6.85, -13.34, 3.2], ["Ru", 5.55, -12.57, 5.4], ["Ru", 6.81, -13.35, 7.54], ["Ru", 5.54, -12.56, 9.67], ["Ru", 6.83, -13.33, 11.81], ["Ru", 4.05, -10.25, -3.26], ["Ru", 5.38, -11.05, -1.12], ["Ru", 3.98, -10.26, 1.13], ["Ru", 5.51, -10.93, 3.23], ["Ru", 4.06, -10.1, 5.41], ["Ru", 5.46, -10.97, 7.52], ["Ru", 4.07, -10.1, 9.62], ["Ru", 5.53, -10.89, 11.83], ["Ru", 2.59, -7.87, -3.3], ["Ru", 3.92, -8.69, -1.08], ["Ru", 2.65, -7.83, 1.12], ["Ru", 4.06, -8.57, 3.23], ["Ru", 2.71, -7.84, 5.36], ["Ru", 4.07, -8.6, 7.51], ["Ru", 2.73, -7.85, 9.66], ["Ru", 4.09, -8.59, 11.82], ["Ru", 8.15, -17.24, 5.37], ["Ru", 9.48, -18.04, 7.48], ["Ru", 1.34, -5.47, 1.14], ["Ru", 2.71, -6.27, 3.2], ["Ru", 1.44, -5.53, 5.32], ["Ru", 2.73, -6.31, 7.5], ["Ru", 6.82, -14.9, 1.07], ["Ru", 8.14, -15.7, 3.23], ["Ru", -0.02, -3.12, 1.09], ["Ru", 1.37, -3.91, 3.2], ["Ru", 5.42, -12.48, -3.31], ["Ru", 6.87, -13.28, -1.05], ["Ru", 9.47, -14.87, 9.63], ["Ru", -0.12, -15.66, 3.21], ["Ru", 8.15, -12.56, 5.44], ["Ru", 9.51, -13.32, 7.51], ["Ru", 8.15, -12.53, 9.66], ["Ru", -1.37, -13.31, 3.18], ["Ru", 6.83, -10.31, 1.06], ["Ru", 8.15, -11.09, 3.32], ["Ru", 6.82, -10.17, 5.42], ["Ru", 8.16, -10.97, 7.53], ["Ru", 6.83, -10.16, 9.64], ["Ru", 8.13, -10.96, 11.8], ["Ru", 6.78, -10.18, 13.97], ["Ru", -2.74, -11.0, 7.5], ["Ru", 5.51, -7.9, -3.21], ["Ru", 6.89, -8.62, -1.07], ["Ru", 5.37, -7.71, 1.12], ["Ru", 6.67, -8.58, 3.3], ["Ru", 5.41, -7.83, 5.4], ["Ru", 6.8, -8.61, 7.52], ["Ru", 5.43, -7.88, 9.64], ["Ru", 6.79, -8.63, 11.8], ["Ru", 5.43, -7.86, 13.98], ["Ru", -4.08, -8.63, 7.48], ["Ru", 4.04, -5.35, -3.25], ["Ru", 5.46, -6.18, -1.04], ["Ru", 4.07, -5.47, 1.12], ["Ru", 5.43, -6.26, 3.28], ["Ru", 4.06, -5.49, 5.38], ["Ru", 5.43, -6.28, 7.51], ["Ru", 3.99, -5.56, 9.62], ["Ru", 5.44, -6.38, 11.85], ["Ru", 9.51, -14.9, 5.39], ["Ru", 10.86, -15.67, 7.48], ["Ru", -2.7, -12.52, 5.35], ["Ru", 4.06, -3.86, -1.05], ["Ru", 2.71, -3.15, 1.09], ["Ru", 4.06, -3.9, 3.24], ["Ru", 2.75, -3.16, 5.38], ["Ru", 4.06, -3.94, 7.5], ["Ru", 8.15, -12.57, 1.07], ["Ru", 9.44, -13.29, 3.28], ["Ru", 1.27, -0.86, 1.02], ["Ru", 2.7, -1.66, 3.26], ["Ru", 6.77, -10.21, -3.18], ["Ru", 8.2, -11.02, -1.11], ["Ru", -0.13, -17.28, 1.01], ["Ru", 6.65, -8.68, -5.35], ["Ru", 10.87, -12.54, 5.38], ["Ru", 1.35, -13.32, -1.12], ["Ru", 9.59, -10.26, 1.07], ["Ru", 10.9, -10.96, 3.26], ["Ru", 9.51, -10.19, 5.4], ["Ru", 10.85, -10.97, 7.52], ["Ru", 9.49, -10.19, 9.66], ["Ru", -0.01, -10.96, 3.21], ["Ru", 8.1, -7.91, -3.28], ["Ru", 9.51, -8.71, -1.03], ["Ru", 8.15, -7.72, 1.16], ["Ru", 9.62, -8.57, 3.27], ["Ru", 8.13, -7.82, 5.39], ["Ru", 9.5, -8.62, 7.51], ["Ru", 8.14, -7.84, 9.66], ["Ru", -1.38, -8.63, 3.22], ["Ru", 1.28, -14.86, 5.3], ["Ru", 8.05, -6.35, -0.98], ["Ru", 6.77, -5.47, 1.17], ["Ru", 8.15, -6.21, 3.24], ["Ru", 6.8, -5.48, 5.39], ["Ru", 8.12, -6.3, 7.51], ["Ru", 6.88, -5.54, 9.62], ["Ru", 8.16, -6.3, 11.78], ["Ru", 12.23, -14.9, 5.36], ["Ru", 2.68, -15.69, -1.12], ["Ru", 5.42, -3.11, 1.12], ["Ru", 6.74, -3.93, 3.26], ["Ru", 5.43, -3.15, 5.39], ["Ru", 6.81, -3.92, 7.5], ["Ru", 10.89, -12.45, 1.03], ["Ru", 12.3, -13.28, 3.25], ["Ru", -1.29, -10.23, 9.59], ["Ru", 5.47, -1.58, 3.24], ["Ru", 9.53, -10.23, -3.23], ["Ru", 10.88, -10.96, -1.12], ["Ru", 12.22, -10.18, 5.37], ["Ru", 2.68, -11.01, -1.09], ["Ru", 10.91, -7.82, 1.07], ["Ru", 12.2, -8.63, 3.17], ["Ru", 10.87, -7.86, 5.38], ["Ru", 1.3, -8.62, -1.04], ["Ru", 9.51, -5.51, 1.1], ["Ru", 10.86, -6.28, 3.2], ["Ru", 9.42, -5.56, 5.37], ["Ru", 10.87, -6.37, 7.58], ["Ru", 9.48, -5.5, 9.67], ["Ru", -0.02, -6.28, 3.2], ["Ru", 2.61, -12.58, 9.66], ["Ru", 9.52, -4.0, 3.25], ["Ru", 8.11, -3.12, 5.36], ["Ru", 9.41, -3.86, 7.54], ["Ru", 8.16, -3.12, 9.66], ["Ru", -1.39, -3.93, 3.19], ["Ru", 6.79, -0.76, 5.39], ["Ru", 8.15, -1.57, 7.49], ["Ru", 12.22, -10.2, 1.06], ["Ru", 13.57, -10.98, 3.19], ["Ru", 5.55, -17.26, 5.34], ["Ru", 12.28, -8.62, -1.07], ["Ru", 13.6, -7.84, 1.06], ["Ru", 4.03, -8.65, -5.37], ["Ru", 6.8, -14.88, 9.7], ["Ru", 13.6, -6.26, 3.16], ["Ru", 12.26, -5.51, 5.29], ["Ru", 2.65, -6.25, -0.99], ["Ru", 10.89, -3.03, 5.34], ["Ru", 1.45, -3.87, -1.02], ["Ru", 4.07, -10.19, 13.95], ["Ru", 10.85, -1.53, 7.48], ["Ru", 14.94, -10.18, 1.05], ["Ru", 5.39, -10.98, -5.39]]}, "run_times": ["relaxations with the learned potential PET-MAD, and not DFT, 5 runs (57 to 204 atoms): 36 to 69 s each on 4 vCPUs (AMD EPYC).", "PBEsol relaxation, in VASP, 4 runs (192 to 204 atoms): 1,286 to 6,587 s each on 32 vCPUs (AMD EPYC, Intel Xeon).", "r²SCAN single point with optical matrix elements, in VASP, 6 runs (192 to 204 atoms): 2,486 to 4,809 s each on 32 vCPUs (AMD EPYC, Intel Xeon).", "PBEsol single point with optical matrix elements, in VASP, 6 runs (192 to 204 atoms): 2,045 to 5,133 s each on 32 vCPUs (AMD EPYC).", "LDA single point with optical matrix elements, in VASP, 6 runs (192 to 204 atoms): 1,933 to 2,577 s each on 32 vCPUs (AMD EPYC, Intel Xeon)."]}